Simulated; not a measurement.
{"formula": "K2Y4Cu4Se9", "space_group": "C2/m", "property": "band gap", "method": {"name": "HSE06, without phonons or spin–orbit coupling, but for the values that name the coupling", "program": "dft", "known_error": "In our tests on 80 compounds of Cu or Ag, HSE06 missed the measured gap by 0.35 eV on average, and was usually too narrow."}, "notes": ["Coordinates of k are in the reciprocal axes of the conventional cell."], "values": {"band_gap_eV": 1.58, "gap_type": "indirect", "valence_top_at": "Γ", "conduction_bottom_at": "zone-boundary point k = (1, 0, 0)", "least_direct_gap_eV": 1.8, "least_direct_gap_at": "zone-boundary point k = (1, 0, 0)", "band_gap_with_spin_orbit_eV": 1.55}, "structure": {"cell": {"a": 14.247, "b": 4.1, "c": 16.479, "beta": 109.28}, "sites": [["K", "4i", 0.0321, 0, 0.7679], ["Y", "4i", 0.2333, 0, 0.6041], ["Y", "4i", 0.3449, 0, 0.9445], ["Cu", "4i", 0.2405, 0, 0.2285], ["Cu", "4i", 0.4274, 0, 0.5295], ["Se", "2a", 0, 0, 0], ["Se", "4i", 0.1348, 0, 0.4238], ["Se", "4i", 0.3018, 0, 0.105], ["Se", "4i", 0.3548, 0, 0.7777], ["Se", "4i", 0.392, 0, 0.3704]], "relaxed_in": "r²SCAN", "starting_structure": "a calculated one from the Materials Project"}, "ground_state": {"method": "r²SCAN", "program": "dft", "energy_above_hull_meV_per_atom": 6, "band_gap_eV": 0.95, "magnetic_order": "none"}, "notes_on_the_results": {"notes": ["The gap with spin–orbit coupling is HSE06's, less the 0.03 eV that the coupling takes from the gap in r²SCAN on this structure."]}, "run_times": {"this_property": ["HSE06 single point with band energies (19 atoms, 40 k-points, bands at 2 k-points): 38 s on 32 vCPUs (AMD EPYC).", "r²SCAN+SOC single point with band energies (19 atoms, 40 k-points, with a search for the band edges over many further k-points): 35 s on 16 vCPUs (AMD EPYC).", "Together these used 30 vCPU-minutes.", "Of these, the runs added for a study of the band edges with spin–orbit coupling (methods run: r²SCAN+SOC) used 9.3 vCPU-minutes.", "A calculation may also rest on runs that weren't added for it."]}}